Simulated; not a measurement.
{"material": "amorphous Mo₅₉Ta₂₉Ni₁₂", "family": "amorphous metals", "design": {"base": "Mo", "second": "Ta", "second_percent": 29, "third": "Ni", "third_percent": 12, "fourth": null, "fourth_percent": 0}, "nominal_atomic_percent": {"Mo": 59.0, "Ni": 12.0, "Ta": 29.0}, "method": "One cell of this glass, which learned potentials quenched from the melt and DFT then relaxed. One cell's values scatter about the glass's. So fast a quench leaves more disorder than a real glass has, and the composition may really crystallise or unmix. VASP then calculated the cells in r²SCAN at one k-point, without spin. A cell counts as relaxed if no force is over 0.15 eV/Å. For the moduli, our DFT code relaxed the atoms of this cell further, to a tolerance of 0.01 eV/Å, in r²SCAN at one k-point, at VASP's volume and with spin treated as in VASP. Atoms moved by up to 0.33 Å, so the moduli are of a slightly different structure from the other values'. Our DFT code then relaxed the atoms again under each of six strains, at ±1%. A cell gives no moduli if an atom then moves by over 0.15 Å. One k-point is coarse for a metal, so a finer mesh could move the moduli either way. The moduli are Voigt's averages, an upper bound. Neighbours are counted within the mean of their solid-angle shells, and their means are over the atoms. The mean bond length is over all those pairs. The check against measurements used each kind of bond's median instead, and not this mean. The formation energy is from the elements' crystals and molecules, whose runs had their own cutoff and k-meshes, with no correction.", "check_against_measurements": {"summary": "Against measurements on amorphous metals, this method's mean error, and its root-mean-square error in a change, were: density 3% high and 9% (31 cases); Young's modulus 9% low and 17% (58 cases, and 2 with no value). Over amorphous materials of all sorts, they were 1% high and 2% for 50 bond lengths, and 1% high and 13% for 53 coordination numbers. No formation energy or thermal conductivity was compared. Magnetisations were compared almost only for alloys rich in Fe, Co and Ni. The spins start parallel, so a dilute alloy can keep a moment here and really be no ferromagnet, as Co₄₅Y₅₅ did, with 0.12 T. Moduli for which DFT relaxed the atoms under strain, as here, weren't compared with measurements. In those that were, a learned potential proposed how the atoms shift, which relaxes them less fully, and so gives stiffer values. So this record's method is probably further below measured moduli, on average, than that comparison shows.", "properties": {"density": {"bar": "missed, with an error in a change of 9%, against a bar of 5.5% and 80% for predicting no change", "least_change_taken_as_resolved": "10%"}, "Young's modulus": {"bar": "unchecked", "least_change_taken_as_resolved": "22%"}}}, "atoms_in_the_cell": {"Mo": 58, "Ni": 12, "Ta": 28}, "density_g_per_cm3": 11.941, "youngs_modulus_gpa": 133.549, "mean_coordination": 12.857, "mean_bond_length_angstrom": 2.893, "formation_energy_ev_per_atom": 0.178, "bulk_modulus_gpa": 222.712, "shear_modulus_gpa": 47.694, "failures": [], "structure_from_the_learned_potential": {"cubic_cell_side_angstrom": 11.635, "positions_angstrom": {"Mo": [[7.324, 1.119, 6.037], [11.388, 3.517, 8.94], [0.32, 1.594, 2.38], [9.28, 2.784, 10.715], [6.027, 6.743, 11.284], [0.796, 6.812, 1.219], [8.898, 5.836, 6.731], [7.688, 9.143, 10.651], [6.516, 3.818, 2.565], [1.035, 0.126, 0.214], [1.025, 8.728, 3.85], [2.771, 4.577, 5.484], [6.903, 7.818, 6.808], [6.582, 5.662, 8.379], [5.698, 8.022, 4.341], [8.139, 3.47, 4.503], [7.14, 2.179, 0.671], [0.016, 5.112, 6.177], [6.827, 11.197, 0.859], [4.318, 6.793, 6.712], [2.501, 11.231, 2.928], [4.963, 1.232, 11.009], [2.579, 11.146, 7.397], [3.091, 2.014, 6.894], [7.848, 0.437, 10.377], [4.074, 5.799, 9.656], [3.177, 8.038, 11.085], [8.498, 1.692, 8.376], [8.408, 7.85, 4.612], [9.887, 9.91, 8.945], [11.393, 10.789, 2.617], [11.482, 3.35, 4.283], [1.036, 6.045, 3.638], [1.25, 6.803, 10.268], [7.625, 10.355, 5.253], [3.685, 10.961, 0.769], [9.804, 11.558, 6.738], [5.525, 8.238, 9.152], [1.795, 4.258, 10.826], [8.659, 10.433, 2.899], [1.02, 9.304, 0.831], [0.655, 2.292, 6.776], [7.755, 6.043, 2.729], [5.262, 2.804, 4.995], [2.74, 2.348, 0.801], [3.073, 5.732, 0.896], [9.748, 5.456, 4.352], [5.262, 6.401, 2.216], [0.913, 4.069, 1.893], [1.064, 0.025, 5.121], [9.36, 8.69, 6.833], [3.806, 4.283, 3.082], [9.646, 0.849, 1.141], [6.506, 3.145, 9.617], [7.257, 1.1, 3.318], [7.371, 8.575, 1.865], [8.442, 7.205, 9.181], [5.256, 8.998, 0.356]], "Ni": [[10.701, 7.975, 10.564], [10.395, 5.565, 1.967], [0.022, 2.565, 11.595], [10.951, 7.434, 5.348], [5.8, 10.699, 9.993], [10.337, 9.905, 4.784], [1.695, 7.066, 6.085], [8.828, 4.397, 8.834], [3.499, 6.676, 4.234], [3.794, 3.085, 9.617], [7.201, 3.574, 6.968], [0.24, 0.028, 7.884]], "Ta": [[1.923, 1.479, 9.519], [9.052, 7.082, 0.452], [2.441, 2.207, 4.017], [3.246, 8.445, 2.311], [9.449, 3.294, 1.958], [10.75, 0.698, 9.982], [3.116, 9.252, 5.21], [3.461, 10.5, 9.781], [4.868, 3.956, 0.278], [4.841, 1.545, 2.317], [5.026, 9.856, 7.075], [10.38, 8.111, 2.714], [9.868, 10.069, 0.258], [7.733, 4.767, 11.362], [0.79, 9.804, 9.666], [4.461, 0.315, 5.107], [9.798, 0.966, 4.244], [4.754, 4.067, 7.475], [0.425, 9.406, 6.675], [10.68, 5.125, 10.913], [11.255, 7.004, 8.168], [9.743, 3.059, 6.531], [6.09, 5.457, 5.111], [2.031, 4.946, 8.039], [5.487, 10.309, 3.104], [2.682, 8.138, 8.204], [5.416, 1.109, 8.19], [7.473, 10.381, 8.101]]}}, "structure_relaxed_by_dft": {"cubic_cell_side_angstrom": 11.638, "positions_angstrom": {"Mo": [[7.127, 1.006, 6.129], [11.544, 3.038, 8.793], [0.298, 1.617, 2.412], [9.338, 2.733, 10.63], [6.12, 6.696, 11.38], [0.814, 6.736, 1.23], [9.013, 5.824, 6.803], [7.763, 9.046, 10.664], [6.408, 3.841, 2.519], [0.977, 0.034, 0.328], [1.02, 8.689, 3.901], [2.727, 4.632, 5.506], [6.917, 7.773, 6.814], [6.591, 5.628, 8.361], [5.721, 8.04, 4.359], [8.052, 3.453, 4.392], [7.145, 2.183, 0.684], [11.592, 5.17, 6.222], [6.846, 11.209, 0.911], [4.303, 6.798, 6.711], [2.518, 11.224, 2.939], [5.011, 1.238, 11.006], [2.729, 11.071, 7.449], [2.771, 2.056, 6.971], [7.861, 0.454, 10.436], [4.079, 5.826, 9.648], [3.244, 8.034, 11.135], [8.429, 1.651, 8.332], [8.433, 7.868, 4.613], [9.932, 9.934, 8.979], [11.424, 10.791, 2.719], [11.222, 3.509, 4.006], [0.961, 6.017, 3.676], [1.287, 6.847, 10.292], [7.662, 10.334, 5.313], [3.711, 10.968, 0.8], [9.934, 0.046, 6.871], [5.564, 8.172, 9.226], [1.798, 4.245, 10.839], [8.667, 10.461, 2.926], [0.983, 9.246, 0.857], [0.509, 2.506, 6.165], [7.71, 6.037, 2.651], [5.167, 2.838, 5.034], [2.725, 2.155, 0.769], [3.128, 5.789, 0.871], [9.637, 5.536, 4.384], [5.183, 6.551, 2.264], [0.905, 4.071, 1.693], [1.144, 11.622, 5.155], [9.369, 8.739, 6.884], [3.74, 4.346, 3.095], [9.676, 0.837, 1.161], [6.455, 3.105, 9.574], [7.192, 1.11, 3.445], [7.528, 8.539, 1.809], [8.49, 7.128, 9.192], [5.332, 8.995, 0.452]], "Ni": [[10.747, 7.997, 10.551], [10.443, 5.553, 2.065], [0.039, 2.459, 11.577], [10.947, 7.487, 5.376], [5.894, 10.663, 10.063], [10.332, 9.955, 4.842], [1.693, 7.128, 6.101], [8.845, 4.273, 8.757], [3.429, 6.73, 4.264], [3.752, 3.08, 9.544], [7.138, 3.573, 6.904], [0.544, 0.492, 7.802]], "Ta": [[2.062, 1.298, 9.765], [9.152, 6.927, 0.401], [2.423, 2.229, 3.965], [3.26, 8.501, 2.321], [9.462, 3.357, 1.803], [10.785, 0.617, 9.976], [3.147, 9.242, 5.212], [3.567, 10.405, 9.865], [4.815, 3.909, 0.235], [4.824, 1.563, 2.351], [5.094, 9.816, 7.057], [10.374, 8.107, 2.724], [9.89, 10.052, 0.322], [7.746, 4.693, 11.264], [0.855, 9.871, 9.632], [4.39, 0.361, 5.195], [9.756, 0.958, 4.312], [4.661, 4.074, 7.459], [0.48, 9.569, 6.677], [10.774, 5.043, 10.74], [11.376, 7.223, 8.107], [9.604, 3.055, 6.47], [6.006, 5.46, 5.095], [1.923, 5.04, 8.103], [5.511, 10.347, 3.163], [2.735, 8.206, 8.193], [5.172, 1.059, 8.187], [7.497, 10.403, 8.157]]}}, "run_times": ["melt and quench on the learned potential PET-MAD-S 1.6, 6 runs (98 to 102 atoms): 4,236 to 5,233 s each on 4 vCPUs (Intel Xeon).", "tight r²SCAN relaxation in our DFT code, 6 runs (98 to 102 atoms): 61 to 140 s each on 16 vCPUs (AMD EPYC, Intel Xeon).", "r²SCAN relaxations in our DFT code at a strain of each sign, 24 runs (98 to 102 atoms): 102 to 384 s each on 16 vCPUs (AMD EPYC, Intel Xeon)."]}